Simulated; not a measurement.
{"formula": "NaPTeO5", "space_group": "P-1", "property": "orbital make-up of the electronic states", "method": {"name": "r²SCAN, with Löwdin's projections of the states", "program": "our DFT code", "known_error": "In our tests on 61 crystals, our DFT code and VASP agreed within 0.05 eV on a centre and 1 point on a share nine times in ten, but another choice of orbitals often changes a share by 10 to 60% of itself, and typically moves a centre by 0.1 eV, or by 0.3 for an early metal's d and 0.7 for a metal's p."}, "notes": ["Our DFT code projects the states on free atoms' orbitals, made orthogonal by Löwdin's method, and our own script averages over energy, so counts and shares are approximate.", "A shell's centre is the mean energy of the middle 80% of its filled states, over all its element's atoms, and its marks are the means around their 10% and 90% points. Its count includes its share of the bonds, so a formally empty shell has one too.", "What a shell has below the lowest energy that is counted, as in the 2s bands of N, O and F, is left out, so its count can be short.", "Energies are from the valence-band top, and states are counted down to −12 eV, or −17 for Te 5s. A shell may have gaps between its marks, so its centre is a mean and needn't be a level. Weight in a distant band can pull a mark far out, and the centre too.", "The shares of the highest filled and the lowest empty state are means over any states that are degenerate with them. Those within 0.3 eV can differ, since a flatter band nearby can outweigh that state.", "The rest of the states lies in shells that aren't named, such as most elements' outer s, or in no orbital, as between the atoms. Most metals' empty p shells aren't projected on, so their neighbours' counts and shares take in part of that weight.", "These states are calculated without spin–orbit coupling, which would split Te 5p.", "The remaining notes are on the crystal's structure and ground state.", "The gap in r²SCAN is typically 20 to 30% too narrow, by our tests."], "values": {"filled_shells": {"P 3p": {"electrons_per_atom": 1.1, "centre_eV": -5.16, "lower_mark_eV": -7.5, "upper_mark_eV": -2.6}, "Te 5s": {"electrons_per_atom": 1.5, "centre_eV": -8.39, "lower_mark_eV": -11.8, "upper_mark_eV": -0.6}, "Te 5p": {"electrons_per_atom": 1.8, "centre_eV": -4.76, "lower_mark_eV": -8.1, "upper_mark_eV": -0.9}, "O 2p": {"electrons_per_atom": 5.0, "centre_eV": -2.94, "lower_mark_eV": -6.7, "upper_mark_eV": -0.8}}, "shares_within_0.3_eV_of_the_valence_band_top_percent": {"O 2p": 72, "Te 5s": 13, "Te 5p": 12, "the rest": 3}, "shares_within_0.3_eV_of_the_conduction_band_bottom_percent": {"Te 5p": 55, "O 2p": 18, "Te 5s": 4, "P 3p": 3, "the rest": 19}, "shares_of_the_highest_filled_state_percent": {"O 2p": 72, "Te 5s": 18, "Te 5p": 7, "the rest": 2}, "shares_of_the_lowest_empty_state_percent": {"Te 5p": 57, "O 2p": 16, "P 3p": 4, "Te 5s": 4, "the rest": 20}}, "structure": {"cell": {"a": 5.637, "b": 6.529, "c": 6.834, "alpha": 103.14, "beta": 106.66, "gamma": 109.38}, "sites": [["Na", "2i", 0.1738, 0.3567, 0.1219], ["P", "2i", 0.1777, 0.3633, 0.6748], ["Te", "2i", 0.3804, 0.9443, 0.7448], ["O", "2i", 0.0396, 0.6419, 0.2397], ["O", "2i", 0.0508, 0.2121, 0.4253], ["O", "2i", 0.2612, 0.9326, 0.9795], ["O", "2i", 0.3739, 0.6099, 0.7012], ["O", "2i", 0.3769, 0.2755, 0.8015]], "relaxed_in": "r²SCAN", "starting_structure": "a calculated one from the Open Quantum Materials Database"}, "ground_state": {"method": "r²SCAN", "program": "our DFT code", "energy_above_hull_meV_per_atom": 0, "magnetic_order": "none"}, "run_times": {"this_property": ["Our DFT code, r²SCAN single point with density of states (16 atoms, 100 k-points, 1,080-point k-mesh for the density of states): 39 s on 16 vCPUs (AMD EPYC)."]}}